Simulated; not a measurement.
{"material": "BiGa₀.₂₅Sc₀.₇₅O₃/SrTiO₃ on SrTiO₃(001)", "family": "junctions of perovskite oxides", "design": {"substrate": "SrTiO3", "face": "001", "first": "BiGa0.25Sc0.75O3", "second": "SrTiO3"}, "junction": "BiGa₀.₂₅Sc₀.₇₅O₃/SrTiO₃ on SrTiO₃(001)", "structure": "perovskite", "substrate": "SrTiO₃", "face": "(001)", "method": {"program": "dft", "version": "0.2.0 for most permittivities and relaxations of superlattices", "settings": "PAW at 520 eV. Each layer is relaxed in r²SCAN as a strained bulk crystal. Its band edges are those of a dielectric-dependent hybrid, which is PBE0 with its share of exact exchange set once to the inverse of the layer's electronic permittivity in r²SCAN. r²SCAN adds the shifts from a finer k-mesh and from spin–orbit coupling. The potentials at the atoms of an r²SCAN superlattice line up the two layers, whose middles are held while the interfaces relax, and the barriers are the mean of its two interfaces'."}, "check_against_measurements": {"summary": "The barrier for holes was compared with five measured junctions (Schafranek et al., 2011; Treske et al., 2015; Baniecki et al., 2017; Kim et al., 2019; Hoffmann et al., 2026), which are too few for a verdict. Two of the five are photoemission values that their authors think 0.3 and 0.4 eV too small, and two more junctions were left out since laboratories disagree. Its mean error was 0.58 eV in a value, more than the measured values' mean size of 0.34 eV, and 0.43 eV in a change between two junctions, which beats predicting no change (0.73 eV) only through one of the five. Two barriers calculated as 1.1 eV were measured as 0.16 and 0.30 eV, and one calculated as −0.54 eV as 0.15 eV. HSE06, which hadn't been chosen beforehand, did better on the same five, with 0.37 eV in a value and 0.16 eV in a change. The barrier for electrons did worse than predicting no change, with a mean error of 1.2 eV on six junctions, whose values were derived from valence offsets and gaps, or from tunnelling fits that their authors call underestimates (Kim et al., 2017 and 2019; Cho et al., 2021). Alloys and the gaps are unchecked.", "properties": {"barrier for holes": {"bar": "missed, with too few cases, an error in a change of 0.43 eV, against a bar of 0.35 and 0.73 for predicting no change, and an error in a value of 0.58 eV, against a bar of 0.17", "least_change_taken_as_resolved": "0.75 eV"}}, "failed": {"barrier for electrons": "an error in a change of 0.83 eV, against a bar of 0.13 and 0.27 for predicting no change"}}, "warnings": "An alloy is one small ordered cell, the interfaces are undoped, and the atoms don't vibrate. Whether a layer could be grown, or would relax its strain, separate or take another structure, is untested. Each bulk layer keeps a centre of inversion, so a ferroelectric is calculated unpolarised. The superlattice's free planes can polarise. In five junctions with a titanate, barring their moves in the plane changed the r²SCAN line-up by up to 0.05 eV. Relaxed in the DFT code's r²SCAN, eleven alloys' lattice constants lay from 0.1% below to 0.8% above the interpolated ones, so an alloy's strains can be out by that much. Two B cations in equal amounts are in rock-salt order, whose gap may be far from a random alloy's. The layers share an AO plane at one interface and a BO₂ plane at the other, and the barriers are the mean of the two. Those planes leave no charge even where the cations' valences differ, so any electron gas is left out.", "definitions": "The barrier for electrons is the second layer's conduction edge less the first's, and that for holes is the first's valence edge less the second's. Of the four methods, the last is the result, and the only one that the check against measurements speaks of. The substrate only sets the lattice in the plane. Strain is positive under tension, against a lattice that in an alloy is interpolated linearly between calculated ones.", "barriers_from_the_first_layer_into_the_second_eV": {"r²SCAN": {"electrons": -1.549, "holes": 0.531}, "HSE06": {"electrons": -1.341, "holes": 0.759}, "dielectric-dependent hybrid": {"electrons": -1.34, "holes": 0.74}, "that hybrid with spin–orbit coupling": {"electrons": -0.775, "holes": 0.712}}, "calculated_alignment": "staggered (type II)", "layers": [{"material": "BiGa₀.₂₅Sc₀.₇₅O₃", "is_an_ordered_model_of_an_alloy": true, "strains_along_the_cell_vectors_in_the_plane_percent": [-2.13, -2.13], "principal_strains_in_the_plane_percent": [-2.13, -2.13], "strain_along_the_growth_percent": 2.04, "mean_bonds_A": {"Ga–O": 2.008, "Sc–O": 2.094}, "mean_B_O_B_angles_degrees": {"in the plane": 144.9, "across the plane": 147.7}, "electronic_permittivity_r2scan": 6.11, "share_of_exact_exchange": 0.164, "orbitals_of_the_edges_r2scan": {"valence": {"O 2p": 0.77, "Sc 3d": 0.017, "Bi 6s": 0.19, "Bi 6p": 0.013}, "conduction": {"O 2s": 0.139, "O 2p": 0.135, "Sc 4s": 0.009, "Sc 3d": 0.171, "Bi 6p": 0.54}}, "gap_eV": {"r²SCAN": 3.324, "HSE06": 3.966, "dielectric-dependent hybrid": 4.057, "that hybrid with spin–orbit coupling": 3.51}, "structure_before_relaxing_A": {"symbols": ["O", "O", "O", "O", "O", "O", "O", "O", "O", "O", "O", "O", "Ga", "Sc", "Sc", "Sc", "Bi", "Bi", "Bi", "Bi"], "cell": [[5.524, 0.0, 0.0], [0.0, 5.524, 0.0], [0.0, 0.0, 8.08559]], "positions": [[1.2429, 1.5191, -0.202135], [4.0049, 1.2429, 0.202135], [1.5191, 4.2811, -0.202135], [4.2811, 4.0049, 0.202135], [0.276206, 0.0, 2.021398], [2.485794, 2.762, 2.021398], [1.2429, 1.5191, 4.24493], [4.0049, 1.2429, 3.84066], [1.5191, 4.2811, 4.24493], [4.2811, 4.0049, 3.84066], [-0.276206, 0.0, 6.064193], [3.038206, 2.762, 6.064193], [0.0, 0.0, 0.0], [2.762, 2.762, 0.0], [0.0, 0.0, 4.042795], [2.762, 2.762, 4.042795], [2.762, 0.0, 2.021398], [0.0, 2.762, 2.021398], [2.762, 0.0, 6.064193], [0.0, 2.762, 6.064193]]}, "structure_after_relaxing_A": {"symbols": ["O", "O", "O", "O", "O", "O", "O", "O", "O", "O", "O", "O", "Ga", "Sc", "Sc", "Sc", "Bi", "Bi", "Bi", "Bi"], "cell": [[5.524, 0.0, 0.0], [0.0, 5.524, 0.0], [0.015083, -0.011882, 8.144444]], "positions": [[1.04146, 1.614356, 7.75788], [3.902614, 1.073637, 0.427309], [1.636469, 4.43848, 7.717134], [4.497622, 3.897762, 0.386564], [0.580744, 0.143884, 1.982026], [2.195424, 2.888079, 2.023633], [1.040549, 1.706657, 4.520689], [3.795024, 1.032477, 3.634312], [1.744059, 4.47964, 4.510131], [4.498533, 3.805461, 3.623754], [4.958338, -0.155766, 6.162417], [3.343659, 2.624039, 6.120811], [-0.0, -0.0, -0.0], [2.762, 2.762, -0.0], [0.007541, -0.005941, 4.072222], [2.769541, 2.756059, 4.072222], [2.830454, -0.197383, 2.014997], [-0.035428, 2.542892, 1.984485], [2.708628, 0.185501, 6.129446], [0.05051, 2.969226, 6.159959]]}}, {"material": "SrTiO₃", "is_an_ordered_model_of_an_alloy": false, "strains_along_the_cell_vectors_in_the_plane_percent": [0.0, 0.0], "principal_strains_in_the_plane_percent": [0.0, 0.0], "strain_along_the_growth_percent": -0.07, "mean_bonds_A": {"Ti–O": 1.955}, "mean_B_O_B_angles_degrees": {"in the plane": 174.8, "across the plane": 172.7}, "electronic_permittivity_r2scan": 5.65, "share_of_exact_exchange": 0.177, "orbitals_of_the_edges_r2scan": {"valence": {"O 2p": 0.995, "Ti 3d": 0.005}, "conduction": {"Ti 3d": 1.0}}, "gap_eV": {"r²SCAN": 2.306, "HSE06": 3.384, "dielectric-dependent hybrid": 3.457, "that hybrid with spin–orbit coupling": 3.447}, "structure_before_relaxing_A": {"symbols": ["O", "O", "O", "O", "O", "O", "O", "O", "O", "O", "O", "O", "Ti", "Ti", "Ti", "Ti", "Sr", "Sr", "Sr", "Sr"], "cell": [[5.524, 0.0, 0.0], [0.0, 5.524, 0.0], [0.0, 0.0, 7.812]], "positions": [[1.2429, 1.5191, -0.195303], [4.0049, 1.2429, 0.195303], [1.5191, 4.2811, -0.195303], [4.2811, 4.0049, 0.195303], [0.276196, 0.0, 1.953], [2.485804, 2.762, 1.953], [1.2429, 1.5191, 4.101303], [4.0049, 1.2429, 3.710697], [1.5191, 4.2811, 4.101303], [4.2811, 4.0049, 3.710697], [-0.276196, 0.0, 5.859], [3.038196, 2.762, 5.859], [0.0, 0.0, 0.0], [2.762, 2.762, 0.0], [0.0, 0.0, 3.906], [2.762, 2.762, 3.906], [2.762, 0.0, 1.953], [0.0, 2.762, 1.953], [2.762, 0.0, 5.859], [0.0, 2.762, 5.859]]}, "structure_after_relaxing_A": {"symbols": ["O", "O", "O", "O", "O", "O", "O", "O", "O", "O", "O", "O", "Ti", "Ti", "Ti", "Ti", "Sr", "Sr", "Sr", "Sr"], "cell": [[5.524, 0.0, 0.0], [0.0, 5.524, 0.0], [0.0, 0.0, 7.806598]], "positions": [[1.380011, 1.382032, 7.718395], [4.142011, 1.379968, 0.088204], [1.381989, 4.144032, 7.718395], [4.143989, 4.141968, 0.088204], [0.123908, 0.000296, 1.95165], [2.638092, 2.762296, 1.95165], [1.380011, 1.382032, 3.991503], [4.142011, 1.379968, 3.815095], [1.381989, 4.144032, 3.991503], [4.143989, 4.141968, 3.815095], [5.400092, -0.000296, 5.854949], [2.885908, 2.761704, 5.854949], [0.0, -0.0, -0.0], [2.762, 2.762, -0.0], [0.0, -0.0, 3.903299], [2.762, 2.762, 3.903299], [2.764419, -0.000317, 1.95165], [-0.002419, 2.761683, 1.95165], [2.759581, 0.000317, 5.854949], [0.002419, 2.762317, 5.854949]]}}], "superlattice": {"thicknesses_A": {"BiGa₀.₂₅Sc₀.₇₅O₃": 22.4, "SrTiO₃": 25.4}, "atoms_held": [1, 3, 6, 8, 11, 14, 17, 20, 23, 26, 29, 31, 34, 36, 39, 42, 45, 48, 51, 53, 56, 59, 63, 66, 70, 73, 76, 79, 82, 85, 89, 92, 95, 98, 102, 105, 108, 111, 115, 118], "structure_before_relaxing_A": {"symbols": ["O", "O", "O", "O", "O", "O", "O", "O", "O", "O", "O", "O", "O", "O", "O", "O", "O", "O", "O", "O", "O", "O", "O", "O", "O", "O", "O", "O", "O", "O", "O", "O", "O", "Ga", "Ga", "Ga", "Sc", "Sc", "Sc", "Sc", "Sc", "Sc", "Sc", "Sc", "Bi", "Bi", "Bi", "Bi", "Bi", "Bi", "Bi", "Bi", "Bi", "Bi", "Bi", "O", "O", "O", "O", "O", "O", "O", "O", "O", "O", "O", "O", "O", "O", "O", "O", "O", "O", "O", "O", "O", "O", "O", "O", "O", "O", "O", "O", "O", "O", "O", "O", "O", "O", "O", "O", "O", "O", "O", "Ti", "Ti", "Ti", "Ti", "Ti", "Ti", "Ti", "Ti", "Ti", "Ti", "Ti", "Ti", "Ti", "Sr", "Sr", "Sr", "Sr", "Sr", "Sr", "Sr", "Sr", "Sr", "Sr", "Sr", "Sr", "Sr"], "cell": [[5.524, 0.0, 0.0], [0.0, 5.524, 0.0], [0.041478, -0.032676, 47.768664]], "positions": [[1.067856, 1.593563, 47.382101], [1.04146, 1.614356, 7.75788], [1.056543, 1.602474, 15.902324], [3.917697, 1.061755, 8.571753], [3.93278, 1.049873, 16.716197], [1.662865, 4.417687, 47.341355], [1.636469, 4.43848, 7.717134], [1.651552, 4.426598, 15.861578], [4.512705, 3.88588, 8.531008], [4.527788, 3.873998, 16.675452], [0.580744, 0.143884, 1.982026], [0.595827, 0.132002, 10.12647], [0.61091, 0.12012, 18.270914], [2.195424, 2.888079, 2.023633], [2.210507, 2.876197, 10.168077], [2.22559, 2.864315, 18.312521], [1.040549, 1.706657, 4.520689], [1.055632, 1.694775, 12.665133], [1.070715, 1.682893, 20.809577], [3.795024, 1.032477, 3.634312], [3.810107, 1.020595, 11.778756], [3.82519, 1.008713, 19.9232], [1.744059, 4.47964, 4.510131], [1.759142, 4.467758, 12.654575], [1.774225, 4.455876, 20.799019], [4.498533, 3.805461, 3.623754], [4.513616, 3.793579, 11.768198], [4.528699, 3.781697, 19.912642], [4.958338, 5.368234, 6.162417], [4.973421, 5.356352, 14.306861], [3.343659, 2.624039, 6.120811], [3.358742, 2.612157, 14.265255], [3.373825, 2.600275, 22.409699], [0.0, 0.0, 0.0], [0.015083, 5.512118, 8.144444], [0.030166, 5.500236, 16.288888], [2.777083, 2.750118, 8.144444], [2.792166, 2.738236, 16.288888], [0.007541, 5.518059, 4.072222], [0.022624, 5.506177, 12.216666], [0.037707, 5.494295, 20.36111], [2.769541, 2.756059, 4.072222], [2.784624, 2.744177, 12.216666], [2.799707, 2.732295, 20.36111], [2.830454, 5.326617, 2.014997], [2.845537, 5.314735, 10.159441], [2.86062, 5.302853, 18.303885], [5.488572, 2.542892, 1.984485], [5.503655, 2.53101, 10.128929], [5.518738, 2.519128, 18.273373], [2.708628, 0.185501, 6.129446], [2.723711, 0.173619, 14.27389], [0.05051, 2.969226, 6.159959], [0.065593, 2.957344, 14.304403], [0.080676, 2.945462, 22.448847], [1.421489, 1.349356, 24.260667], [1.421489, 1.349356, 32.067265], [1.421489, 1.349356, 39.873863], [4.183489, 1.347292, 24.437074], [4.183489, 1.347292, 32.243672], [4.183489, 1.347292, 40.05027], [4.142011, 1.379968, 0.088204], [1.423467, 4.111357, 24.260667], [1.423467, 4.111357, 32.067265], [1.423467, 4.111357, 39.873863], [4.185467, 4.109292, 24.437074], [4.185467, 4.109292, 32.243672], [4.185467, 4.109292, 40.05027], [4.143989, 4.141968, 0.088204], [0.165386, 5.491621, 26.30052], [0.165386, 5.491621, 34.107118], [0.165386, 5.491621, 41.913716], [2.67957, 2.72962, 26.30052], [2.67957, 2.72962, 34.107118], [2.67957, 2.72962, 41.913716], [1.421489, 1.349356, 28.340373], [1.421489, 1.349356, 36.146971], [1.421489, 1.349356, 43.953569], [4.183489, 1.347292, 28.163965], [4.183489, 1.347292, 35.970563], [4.183489, 1.347292, 43.777161], [1.423467, 4.111357, 28.340373], [1.423467, 4.111357, 36.146971], [1.423467, 4.111357, 43.953569], [4.185467, 4.109292, 28.163965], [4.185467, 4.109292, 35.970563], [4.185467, 4.109292, 43.777161], [5.44157, 5.491029, 22.397221], [5.44157, 5.491029, 30.203819], [5.44157, 5.491029, 38.010417], [5.44157, 5.491029, 45.817015], [2.927386, 2.729028, 30.203819], [2.927386, 2.729028, 38.010417], [2.927386, 2.729028, 45.817015], [0.041478, 5.491324, 24.34887], [0.041478, 5.491325, 32.155468], [0.041478, 5.491325, 39.962066], [2.803478, 2.729324, 24.34887], [2.803478, 2.729324, 32.155468], [2.803478, 2.729324, 39.962066], [2.762, 2.762, -0.0], [0.041478, 5.491325, 28.252169], [0.041478, 5.491325, 36.058767], [0.041478, 5.491324, 43.865365], [2.803478, 2.729324, 28.252169], [2.803478, 2.729324, 36.058767], [2.803478, 2.729324, 43.865365], [2.805897, 5.491008, 26.30052], [2.805897, 5.491008, 34.107118], [2.805897, 5.491008, 41.913716], [0.039059, 2.729008, 26.30052], [0.039059, 2.729008, 34.107118], [0.039059, 2.729008, 41.913716], [2.801059, 5.491642, 22.397221], [2.801059, 5.491642, 30.203819], [2.801059, 5.491642, 38.010417], [2.801059, 5.491642, 45.817015], [0.043897, 2.729642, 30.203819], [0.043897, 2.729641, 38.010417], [0.043897, 2.729642, 45.817015]]}, "structure_after_relaxing_A": {"symbols": ["O", "O", "O", "O", "O", "O", "O", "O", "O", "O", "O", "O", "O", "O", "O", "O", "O", "O", "O", "O", "O", "O", "O", "O", "O", "O", "O", "O", "O", "O", "O", "O", "O", "Ga", "Ga", "Ga", "Sc", "Sc", "Sc", "Sc", "Sc", "Sc", "Sc", "Sc", "Bi", "Bi", "Bi", "Bi", "Bi", "Bi", "Bi", "Bi", "Bi", "Bi", "Bi", "O", "O", "O", "O", "O", "O", "O", "O", "O", "O", "O", "O", "O", "O", "O", "O", "O", "O", "O", "O", "O", "O", "O", "O", "O", "O", "O", "O", "O", "O", "O", "O", "O", "O", "O", "O", "O", "O", "O", "Ti", "Ti", "Ti", "Ti", "Ti", "Ti", "Ti", "Ti", "Ti", "Ti", "Ti", "Ti", "Ti", "Sr", "Sr", "Sr", "Sr", "Sr", "Sr", "Sr", "Sr", "Sr", "Sr", "Sr", "Sr", "Sr"], "cell": [[5.524, 0.0, 0.0], [0.0, 5.524, 0.0], [0.041478, -0.032676, 47.768664]], "positions": [[1.277738, 1.528879, 47.570908], [1.04146, 1.614356, 7.75788], [1.043529, 1.626204, 15.940352], [3.917697, 1.061755, 8.571753], [3.987459, 1.093321, 16.731869], [1.668376, 4.287196, 47.580704], [1.636469, 4.43848, 7.717134], [1.649318, 4.434938, 15.841611], [4.512705, 3.88588, 8.531008], [4.553571, 3.863922, 16.630317], [0.528807, 0.111601, 1.988339], [0.595827, 0.132002, 10.12647], [0.578254, 0.165076, 18.237572], [2.284898, 2.889523, 1.979953], [2.210507, 2.876197, 10.168077], [2.257379, 2.806829, 18.280104], [1.049891, 1.70025, 4.512293], [1.055632, 1.694775, 12.665133], [1.037526, 1.709885, 20.764787], [3.82866, 1.053739, 3.575267], [3.810107, 1.020595, 11.778756], [3.83526, 1.003538, 19.931809], [1.763466, 4.487897, 4.462358], [1.759142, 4.467758, 12.654575], [1.845855, 4.527253, 20.445834], [4.500466, 3.795674, 3.607846], [4.513616, 3.793579, 11.768198], [4.594799, 3.70007, 20.253798], [4.954719, 5.364468, 6.152914], [4.973421, 5.356352, 14.306861], [3.345167, 2.617437, 6.111154], [3.358742, 2.612157, 14.265255], [3.166793, 2.685335, 22.428597], [0.043821, -0.036173, 0.038629], [0.015083, 5.512118, 8.144444], [0.007166, 5.494146, 16.252386], [2.777083, 2.750118, 8.144444], [2.818047, 2.748784, 16.28123], [-0.004867, 5.51659, 4.057849], [0.022624, 5.506177, 12.216666], [0.071082, 5.506179, 20.332411], [2.773911, 2.743379, 4.048942], [2.784624, 2.744177, 12.216666], [2.73023, 2.712323, 20.335459], [2.790254, 5.296126, 1.940395], [2.845537, 5.314735, 10.159441], [2.769388, 5.289065, 18.402057], [5.428307, 2.548694, 1.953088], [5.503655, 2.53101, 10.128929], [5.519258, 2.442081, 18.192162], [2.699768, 0.17644, 6.113626], [2.723711, 0.173619, 14.27389], [0.047403, 2.958106, 6.14902], [0.065593, 2.957344, 14.304403], [-0.137204, 2.982711, 22.260784], [1.405947, 1.339337, 24.241091], [1.421489, 1.349356, 32.067265], [1.463216, 1.298089, 39.87209], [4.161915, 1.27488, 24.530693], [4.183489, 1.347292, 32.243672], [4.220215, 1.370467, 40.068966], [3.971109, 1.19654, 0.354382], [1.486217, 4.119164, 24.25385], [1.423467, 4.111357, 32.067265], [1.389274, 4.056587, 39.871456], [4.210576, 4.05157, 24.569304], [4.185467, 4.109292, 32.243672], [4.148535, 4.128264, 40.068097], [4.380677, 3.922445, 0.351218], [0.223959, 5.466379, 26.325788], [0.165386, 5.491621, 34.107118], [0.196339, 5.479115, 41.926044], [2.633881, 2.682971, 26.325669], [2.67957, 2.72962, 34.107118], [2.652572, 2.717944, 41.932748], [1.456325, 1.292009, 28.387181], [1.421489, 1.349356, 36.146971], [1.419554, 1.350295, 44.012432], [4.218786, 1.34837, 28.1645], [4.183489, 1.347292, 35.970563], [4.186752, 1.339332, 43.753251], [1.400494, 4.054406, 28.375532], [1.423467, 4.111357, 36.146971], [1.440892, 4.105481, 44.011006], [4.160392, 4.10847, 28.157812], [4.185467, 4.109292, 35.970563], [4.188024, 4.097683, 43.753063], [5.321595, 5.30028, 22.434473], [5.43003, 5.474241, 30.212956], [5.44157, 5.491029, 38.010417], [5.347636, 5.464196, 45.841944], [2.943843, 2.718136, 30.213286], [2.927386, 2.729028, 38.010417], [3.048321, 2.702504, 45.858875], [0.015782, 5.586031, 24.387419], [0.041478, 5.491325, 32.155468], [0.047035, 5.538574, 39.988107], [2.788693, 2.814184, 24.399359], [2.803478, 2.729324, 32.155468], [2.799927, 2.775763, 39.956975], [2.661062, 2.733599, -0.014547], [0.044903, 5.539093, 28.265491], [0.041478, 5.491325, 36.058767], [0.031489, 5.566541, 43.929896], [2.795822, 2.774518, 28.272505], [2.803478, 2.729324, 36.058767], [2.809691, 2.802509, 43.858653], [2.801533, 5.526189, 26.337835], [2.805897, 5.491008, 34.107118], [2.807403, 5.539321, 41.917887], [0.035774, 2.768882, 26.321598], [0.039059, 2.729008, 34.107118], [0.0389, 2.77687, 41.919224], [2.74131, 5.614924, 22.449949], [2.80528, 5.500933, 30.22076], [2.801059, 5.491642, 38.010417], [2.805562, 5.564517, 45.791261], [0.040367, 2.740113, 30.21733], [0.043897, 2.729641, 38.010417], [0.035348, 2.811961, 45.806138]]}}, "run_times": ["r²SCAN relaxation of a strained layer in the DFT code, 2 runs (20 atoms): 61 to 71 s each on 16 vCPUs (AMD EPYC).", "r²SCAN bands and permittivity of a strained layer in the DFT code (20 atoms): 126 s on 16 vCPUs (AMD EPYC).", "r²SCAN, HSE06, dielectric-dependent hybrid and spin–orbit levels of a strained layer in the DFT code, 2 runs (20 atoms): 81 to 504 s each on 16 vCPUs (AMD EPYC, Intel Xeon).", "r²SCAN relaxation of a strained layer in the DFT code, 2 runs (20 atoms): 23 to 38 s each on 16 vCPUs (AMD EPYC).", "r²SCAN bands and permittivity of a strained layer in the DFT code (20 atoms): 263 s on 16 vCPUs (AMD EPYC).", "r²SCAN relaxation of the superlattice (120 atoms): 540 s on 16 vCPUs (Intel Xeon)."]}